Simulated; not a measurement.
{"formula": "NdNpO2I2", "space_group": "P4mm", "property": "refractive index and optical absorption", "method": {"name": "r²SCAN+rVV10 by independent particles, moved to HSE06's gap, without excitons, local fields, phonons or spin–orbit coupling", "program": "our DFT code", "known_error": "We have no test on magnets or with 4f electrons held in the core, and in our tests on 54 other crystals with direct gaps over 1.2 eV, it missed the refractive index measured below the gap by 3% on average."}, "notes": ["Spin–orbit coupling, which is left out, splits a partly filled f shell, and may change the gap and this spectrum markedly.", "The onsets share the error of HSE06's gap. We have no test on such magnets, and in our tests on four magnetic dioxides of actinides HSE06 missed the measured gap by 0.3 eV on average.", "The remaining notes are on the crystal's structure and ground state.", "Nd is calculated as trivalent, with its 4f electrons held in the core, so their moment and levels are left out. Its PAW file is pslibrary's, regenerated with an added f projector that was set by agreement with VASP.", "A partly filled 5f shell has several states in r²SCAN, and a calculation can end in one that is up to 0.1 eV per atom above the lowest, with another gap and another ranking of the magnetic orders.", "The ground state's moments on neptunium are the spins alone, without the orbital moments that spin–orbit coupling brings. The real moments on neptunium, and their order, may be quite different, or they may vanish.", "r²SCAN puts the filled 5f levels of neptunium too high and the empty ones too low, so the real gap may be much wider than r²SCAN's, as it was by 1.5 to 2 eV in our tests of three dioxides.", "r²SCAN+rVV10 can choose the wrong magnetic order, or give one to a crystal that really has none."], "caution": "Some of these results are doubtful; see the notes after them.", "values": {"refractive_index_at_long_wavelengths": 2.1, "electronic_permittivity": 4.42, "refractive_index_at_589_nm": 2.16, "refractive_index_at_589_nm_by_polarisation": {"across c": 2.2, "along c": 2.07}, "birefringence_at_long_wavelengths": 0.126, "birefringence_at_589_nm": 0.148, "abbe_number": 25, "onset_of_direct_absorption_at_1_per_μm_eV": 3.31, "onset_above_band_gap_eV": 0.2, "onset_of_direct_absorption_at_10_per_μm_eV": 4.12, "direct_absorption_at_589_nm_per_μm": 0, "efficiency_of_an_ideal_solar_cell_0.5_μm_thick_by_direct_absorption_percent": 2.0}, "structure": {"cell": {"a": 4.05, "c": 9.172}, "sites": [["Nd", "1a", 0, 0, 0], ["Np", "1b", 0.5, 0.5, 0.2597], ["O", "2c", 0.5, 0, 0.1283], ["I", "1a", 0, 0, 0.4563], ["I", "1b", 0.5, 0.5, 0.796]], "relaxed_in": "r²SCAN+rVV10", "starting_structure": "a calculated one from the Open Quantum Materials Database"}, "ground_state": {"method": "r²SCAN+rVV10", "program": "our DFT code", "energy_above_hull_meV_per_atom": 27, "magnetic_order_without_4f_moments": "antiferromagnetic"}, "notes_on_the_results": {"notes": ["Every transition is moved up by 1.83 eV, which makes the least direct gap 3.19 eV, as in HSE06. The band gap in HSE06 is 3.11 eV, and without phonons nothing is absorbed between the two.", "The transition across r²SCAN+rVV10's least direct gap is forbidden or nearly so: its Kane energy 2|p|²/m is under 0.01 eV. No transition at that point up to 3.0 eV higher has a mean Kane energy of 1 eV.", "Some polarisation reaches 1 per μm at 3.28 eV, and at 3.39 eV all of them do, a spread of 0.10 eV. By axis, it is first reached at 3.30 eV across c and 3.39 eV along c.", "Up to 10 eV, the mean ε₂, smoothed by 0.1 eV, has peaks of 0.43 at 3.5 eV, 1.2 at 4.2 eV, 6.9 at 7.4 eV and 7.9 at 9.3 eV.", "Sunlight (AM1.5G) offers 1.3 mA/cm² above the band gap of 3.11 eV, of which a film 500 nm thick on a mirror, with no reflection at its front, absorbs 0.8 by direct transitions. With only the radiative loss of a perfect absorber with that gap, a film's efficiency would be 2.0%. That is as uncertain as the absorption near the edge.", "The shift exceeds the gap that it corrects, so the strength of the absorption near the edge is uncertain. Where that absorption is strong, the index is uncertain too, even at long wavelengths. In a magnet one shift for all transitions is crude, and those within an ion's own shell, which colour many such crystals, are missing. Its magnetic order, with its orbitals, has less symmetry than the given structure, and so adds to any difference between polarisations. Domains, or warmth, would average that part out. Local fields would lower the index and the absorption most for light polarised perpendicular to its layers. In our tests on four layered semiconductors, that index less the one within the layers was 0.2 to 0.6 too high, so a large birefringence may be half the real one, and a small one many times too small or of the wrong sign. With Np, spin–orbit coupling could lower the edge by anything from almost nothing to about 1.2 eV, and no value from this spectrum is corrected for that. If p, d or f levels of Np and I form a band edge, spin–orbit coupling mixes them, which can brighten a weak or forbidden transition, though not one that parity forbids, and can shrink the spread between polarisations. The 4f electrons of Nd are held in the core, so every transition from or to them is missing, and the real crystal can absorb light below these onsets. r²SCAN+rVV10 misplaces the f levels of Np, so the transitions from or to them are unreliable.", "The order of its spins splits polarisations that the given structure makes alike, so the spread of the onsets is unsure, and the birefringence may owe something to that order."]}, "run_times": {"this_property": ["Our DFT code, HSE06 single point with band energies, 2 runs (12 atoms, 32 k-points, bands at 2 k-points, spin-polarised): 4.4 to 9.3 min each on 16 vCPUs (Intel Xeon).", "Our DFT code, PBEsol+U single point, 2 runs (12 atoms, 8 k-points, spin-polarised): 26 to 42 s each on 4 vCPUs (Intel Xeon).", "Our DFT code, PBEsol+U search for the lowest filling of the orbitals (12 atoms, 8 k-points, spin-polarised, light settings): 3.1 min on 4 vCPUs (Intel Xeon).", "Our DFT code, r²SCAN+rVV10 single point with independent-particle optics, 2 runs (12 atoms, 128 k-points, spin-polarised): 61 s (1 k-point for the optics, 53 empty bands) and 15 min (90 empty bands, k·p interpolation between the k-points) on 16 vCPUs (Intel Xeon).", "Together these used 8.1 vCPU-hours."]}}